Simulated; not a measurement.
{"formula": "Cr3C2", "space_group": "Pnma", "property": "lattice thermal conductivity", "of": {"temperature_K": 300}, "method": {"name": "the phonons' Boltzmann equation with three-phonon, four-phonon and isotope scattering but none by electrons or spins, and wave-like tunnelling between branches, on forces from r²SCAN", "program": "The DFT code, phono3py 4.13 and FourPhonon 1.3, with our own scripts for the force constants", "known_error": "In our test on six metals, against the lattice's part in published calculations that have the electrons' scattering, three came within 15% and three were about 2 to 4 times too high, and four carbides and nitrides that we checked for their high values were 4 to 9 times too high."}, "notes": ["The conductivity is a mean over directions, for the perfect lattice as it is at 0 K, whether or not that survives to this temperature.", "The force constants were fitted to the forces in 68 randomly displaced supercells, without the long-range forces of Born charges, which need a gap.", "The forces are those of the antiferromagnetic state that was calculated, at 0 K. Heat that the spins carry is left out, and so is their scattering of phonons. That scattering would lower the lattice's part, above all where the spins are disordered.", "In r²SCAN the crystal has no gap, or one of under 0.1 eV. Heat that electrons carry, which is most of a good metal's, is left out, and so is their scattering of phonons. In our test, InAs, InSb and black phosphorus, whose calculated gaps are under 0.1 eV, came within 13% of their measured conductivities. Cu, TiC and θ-TaN came within 15% of the lattice's part in published calculations that have that scattering, but W was 4 times as high. Al was about 2 to 3.5 times as high as published even without it. TiN, HfN, TaC and NbC, which were checked for their high values, were 4 to 9 times as high as published lattice parts.", "The strongest bonds set the cubic forces' share, which says little of a loosely held atom.", "The carriers' medians are weighted by the heat that each mode carries, and that of the free path needn't be the product of the other two. These medians follow whichever modes still carry the heat, so more scattering can raise them.", "The carriers' speed along a direction is only its part that way, and the figures that name no direction are of the mean.", "Branches are counted from the lowest at each wavevector.", "The phonons' mesh has 315 wavevectors, and a listed mode's share of the heat is that of all its equivalent wavevectors together. The modes nearest Γ also stand for the longer waves that the mesh misses, so their shares, and those of the lowest frequencies, depend on the mesh.", "Tunnelling between branches is in the conductivity, and is left out of the shares of the heat and of the medians.", "The grains' walls are taken to scatter every phonon. The values by axis within one grain have the bulk crystal's tunnelling.", "An element's sites are numbered in the order in which the structure lists them.", "The heat capacity and the diffusivity too are the vibrations' alone.", "The supercells' electrons are smeared by 0.2 eV, which weakens any anomaly that comes from the Fermi surface.", "Wavevectors q are in the reciprocal axes of the conventional cell.", "The remaining notes are on the crystal's structure and ground state.", "r²SCAN can give a metal moments that are too large, or that the real one lacks, and can choose the wrong order."], "caution": "The crystal's structure or ground state is in some doubt; see the notes after the results.", "values": {"conductivity_W_per_m_K": 16, "conductivity_by_axis_W_per_m_K": {"a": 12, "b": 26, "c": 11}, "isotopically_pure_conductivity_W_per_m_K": 16, "conductivity_in_100_nm_grains_W_per_m_K": 11, "conductivity_by_axis_within_one_100_nm_grain_W_per_m_K": {"a": 8.1, "b": 18, "c": 6.9}, "frequency_below_which_heat_is_carried_in_100_nm_grains_cm-1": {"50%": 154, "90%": 272}, "percent_of_heat_by_the_lowest_three_branches_in_100_nm_grains": 43, "lattice_thermal_diffusivity_mm2_per_s": 4.6, "isochoric_heat_capacity_MJ_per_m3_K": 3.5, "heat_carriers": {"median_free_path_nm": 38, "median_speed_km_per_s": 4.4, "median_lifetime_ps": 7.6, "percent_of_heat_capacity_that_carries_half_the_heat": 1.3}, "heat_carriers_along_the_best_direction": {"median_speed_km_per_s": 3.5, "median_lifetime_ps": 7.1, "percent_of_heat_capacity_that_carries_half_the_heat": 1.1}, "heat_carriers_along_the_worst_direction": {"median_speed_km_per_s": 3.8, "median_lifetime_ps": 9.7, "percent_of_heat_capacity_that_carries_half_the_heat": 0.38}, "frequency_below_which_heat_is_carried_cm-1": {"50%": 128, "90%": 249}, "percent_of_heat_by_frequency_cm-1": {"0 to 50": 8, "50 to 100": 26, "100 to 150": 26, "150 to 200": 21, "200 to 250": 10, "250 to 300": 5, "over 300": 5}, "percent_of_heat_by_branch": {"1": 17, "2": 20, "3": 14, "4": 8, "5": 13, "6": 4, "7 to 60": 24}, "modes_that_carry_the_most_heat": [{"branch": 5, "at": "q = (1/7, 1/15, 1/3)", "equivalent_wavevectors": 8, "frequency_cm-1": 126, "speed_km_per_s": 7.4, "lifetime_ps": 12, "percent_of_heat": 3.6}, {"branch": 3, "at": "q = (1/7, 1/15, 0)", "equivalent_wavevectors": 4, "frequency_cm-1": 99, "speed_km_per_s": 8.2, "lifetime_ps": 12, "percent_of_heat": 2.4}, {"branch": 1, "at": "q = (0, 1/15, 0)", "equivalent_wavevectors": 2, "frequency_cm-1": 44, "speed_km_per_s": 5.5, "lifetime_ps": 51, "percent_of_heat": 2.4}, {"branch": 3, "at": "q = (0, 1/15, 0)", "equivalent_wavevectors": 2, "frequency_cm-1": 69, "speed_km_per_s": 8.5, "lifetime_ps": 21, "percent_of_heat": 2.3}, {"branch": 5, "at": "q = (0, 1/15, 1/3)", "equivalent_wavevectors": 4, "frequency_cm-1": 107, "speed_km_per_s": 6.9, "lifetime_ps": 14, "percent_of_heat": 2.1}, {"branch": 2, "at": "q = (0, 0, 1/3)", "equivalent_wavevectors": 2, "frequency_cm-1": 53, "speed_km_per_s": 5.4, "lifetime_ps": 33, "percent_of_heat": 2.1}, {"branch": 4, "at": "q = (1/7, 0, 1/3)", "equivalent_wavevectors": 4, "frequency_cm-1": 102, "speed_km_per_s": 5.9, "lifetime_ps": 16, "percent_of_heat": 1.9}, {"branch": 2, "at": "q = (1/7, 1/15, 0)", "equivalent_wavevectors": 4, "frequency_cm-1": 58, "speed_km_per_s": 5.0, "lifetime_ps": 23, "percent_of_heat": 1.7}], "heat_capacity_weighted_anharmonic_linewidth_percent_of_frequency": 0.96, "cubic_forces_at_classical_thermal_displacements_percent_of_harmonic": 14, "four_phonon_percent_of_heat_carrying_phonons_scattering": 2, "tunnelling_percent_of_conductivity": 3}, "measured": ["Measured: thermal conductivity 19 W/(m K).", "Measured: thermal conductivity 19.2 W/(m K) (Cr3C2 type).", "Measured: thermal conductivity 19.2 W/(m K) (293 K).", "Measured: thermal conductivity 0.191 W/(cm K), or 19.1 W/(m K) (orthorhombic).", "Measured: thermal conductivity 19.16 W/(m K) (298 K)."], "structure": {"cell": {"a": 5.543, "b": 2.795, "c": 11.504}, "sites": [["Cr", "4c", 0.0233, 0.25, 0.0971], ["Cr", "4c", 0.181, 0.25, 0.7269], ["Cr", "4c", 0.3674, 0.25, 0.9303], ["C", "4c", 0.0982, 0.25, 0.294], ["C", "4c", 0.2338, 0.25, 0.5461]], "relaxed_in": "r²SCAN", "starting_structure": "a measured one from the Crystallography Open Database"}, "ground_state": {"method": "r²SCAN", "program": "dft", "energy_above_hull_meV_per_atom": 0, "magnetic_order": "antiferromagnetic"}, "notes_on_the_results": {"notes": ["The conductivity would be 3% higher without four-phonon scattering, and 3% lower in the relaxation-time approximation.", "Our own correction for the longest sound waves, which phono3py's mesh samples poorly, gives 12% of the conductivity.", "Tunnelling isn't calculated again for the mean values without four-phonon scattering, with one isotope of each element and in grains, but is held at 0.41 W/(m K).", "By the fitted force constants, the lowest optical mode at Γ is 119 cm⁻¹, moving the atoms mostly along a, with 84% of its kinetic energy on Cr (62% on Cr2 and 13% on Cr1) and 16% on C (14% on C1); and the lowest mode of the waves that double the cell, at q = (0, 0, 1/2), is 62 cm⁻¹, moving the atoms mostly along a, with 86% of its kinetic energy on Cr (31% on Cr2 and 29% on Cr1) and 14% on C.", "A separate calculation of its harmonic spectrum, by frozen waves, found no imaginary mode at its own wavevectors.", "The remaining notes are on the crystal's structure and ground state.", "Learned potentials relaxed some other structures of this formula and put them higher, and DFT didn't calculate them, so one may still be lower."]}, "run_times": {"this_property": ["Drawing of randomly displaced supercells: 2 s on 4 vCPUs (Intel Xeon).", "r²SCAN single point, 74 runs (spin-polarised): from 88 s (60 atoms, 30 k-points) to 6.4 min (100 atoms, 60 k-points) on 16 vCPUs, summing to 4.0 h.", "phono3py and FourPhonon, phonon Boltzmann transport with three-phonon scattering and randomly sampled four-phonon processes, after a fit of force constants to given forces (20 atoms, 315 three-phonon q-points): 5.0 min on 16 vCPUs (AMD EPYC).", "Together these used 65 vCPU-hours."]}}